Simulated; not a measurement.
{"what": "Modifying a surface, as before an etch: OH replaced by F, on a rearranged form of hydroxylated hexagonal La₂O₃(0001), with OH", "coverage": "9 exchanges in the cell, which is 7.5 per nm², or 1 for each (1×1) cell of the unreconstructed face", "series": "The coverage changes, through 1, 3, 6, 9 and 12 in the cell.", "method": "Plane-wave PAW DFT in our DFT code, with a smooth cutoff centred on 570 eV, a Γ-centred 2×2 mesh, a dipole correction, and Gaussian smearing of 0.02 eV, extrapolated to zero. Slabs and gases were relaxed in r²SCAN+rVV10. RPBE, rev-vdW-DF2 and HSE06 are single points on the r²SCAN+rVV10 structures and lattice, and of those only rev-vdW-DF2 has dispersion. The cell keeps the untreated lattice, so a modified layer can be strained. Energies have no zero-point, thermal or spin–orbit terms, and none is a barrier. Each slab's energy had a search for lower electronic states, spin-polarised ones included (a lighter one in HSE06). Each gas is the lowest of a few shapes, in each functional's own lowest spin, which needn't be the measured ground state.", "starting_surface": "La₃₆H₁₂O₆₀, over 120.3 Å². The slab was cut from the bulk crystal, with 2 layers of five planes, of which the lowest is held. Water was split on it, at places that were sought with the learned potential PET-MAD and ranked in r²SCAN+rVV10. Its top layer is an oxyhydroxide, with one OH in twelve buried. Its back is bare and relaxed. The ending has many forms. This is the lowest that a search found in this cell, and an adsorbate may bring about a lower one. All that, and any count in its name, describes the surface as it was first made. A further search with nothing added, on learned potentials and then in DFT, found a rearranged form, which is the start here. Its energy against the first, in eV a cell, is -0.18 in r²SCAN+rVV10, +0.01 in RPBE and -0.14 in rev-vdW-DF2. Back bonds broken: none. New ones: none. A real surface needn't have this form.", "search": "Basin hopping with short anneals, on the learned potentials PET-MAD-XS and PET-MAD-S (1.6), which have no spin, tried 11,677 structures, with the added atoms on the surface, in its bonds and beneath it. From the lowest, 200 more were tried on another learned potential. The lowest from a search that began on the surface as it was first made was a start and a candidate too. The lowest structures with other added elements were also tried here, first on a learned potential. The surface's own atoms could move, but none was added or lost beyond the exchange, which fixes only the net composition. A structure didn't count if a molecule had come off (but for a hydride that hydrogen bonds hold), if two like added atoms had bonded, if one lay among the held atoms, or if it stood over 6 Å above the starting top. DFT calculated 22 of them and relaxed 22, with PET-MAD-S choosing the optimiser's steps. The lowest in this cell needn't be the real surface's form, nor one that it can reach.", "known_errors": "This surface's values haven't been checked against measurements. On elemental metals, r²SCAN+rVV10 overbound 14 measured adatoms by a mean 12% of their bonds (0.41 eV), and RPBE erred by 5%. Against nine measured enthalpies of reactions among main-group gases, the bare electronic energies were off by a mean 2% (0.16 eV) in r²SCAN+rVV10, 8% in RPBE, 5% in rev-vdW-DF2 and 2% in HSE06. Against four of tungsten's fluorides, which also lack spin–orbit coupling, r²SCAN+rVV10 overbound by a mean 7% (0.9 eV). Removal energies haven't been checked against measurements, and aren't etch rates. They can jump by several eV between coverages, with how well the hole heals. Of about 1,600 whose remaining atoms another calculation also reached, a fifth were over 10% lower with the rest in its lowest known form. RPBE's removal energies can be far below the others'. In one test each on Si, TiN and HfO₂, relaxing the slabs in RPBE at its own volume raised them by 1, 5 and 19% (up to 0.65 eV), which closed under a fifth of that difference. A second search, twice as hard and from another seed, ended over 0.05 eV a cell above or below the first in 3 of 78 plain overlayers, and in 33 of 76 rebuilt layers. Those 33 differed by a median 3% of the mean reaction energy (0.04 eV), and four by over 10%. On the same structures and one k-point, VASP differed from our DFT code by a mean 0.7% in both 173 reaction energies (0.01 eV) and 100 removal energies (0.03 eV). Lower structures can still have been missed. A rebuilt layer's shift of levels depends on the structure that its search ended in, which all the methods share. In 76 such layers a second search moved it by a mean 22% (0.24 eV) in r²SCAN+rVV10, and by up to 2 eV, with a change of sign. It moved 78 plain overlayers' shifts by a mean 4%, and seven of those by 0.05 to 0.5 eV.", "lowest_structure_in_r²SCAN+rVV10": "Back bonds broken in the cell, besides those of the atoms that were exchanged: 0. Added atoms that lie beneath a neighbour: 1. A structure with no broken back bond, and no added atom beneath a neighbour, is within 0.01 eV for each added atom, which is too near to rank.", "reaction_energies_eV (negative is downhill)": [{"reaction": "OH(surface) + HF(g) → F(surface) + H₂O(g)", "mean_from_the_starting_surface": {"r²SCAN+rVV10": -0.82, "RPBE": -0.87, "rev-vdW-DF2": -0.78, "HSE06": -0.84}, "methods_on_its_sign": "they agree", "mean_from_6_to_9_in_the_cell": {"r²SCAN+rVV10": -0.74, "RPBE": -0.81, "rev-vdW-DF2": -0.7, "HSE06": -0.76}}, {"reaction": "OH(surface) + 1/2 F₂(g) → F(surface) + 1/2 O₂(g) + 1/2 H₂(g)", "mean_from_the_starting_surface": {"r²SCAN+rVV10": -1.15, "RPBE": -1.21, "rev-vdW-DF2": -1.07, "HSE06": -1.13}, "methods_on_its_sign": "they agree"}], "taking_off_an_atom": {"about": "The energy to take one atom of the surface into the gas, alone or with ligands from within 5 Å. PET-MAD-S ranked up to 12 unlike atoms that have enough within that reach, mostly with only their own and the nearest others, and DFT relaxed what the easiest of those left behind. That had no further search, so each value is an upper bound on its reaction's energy in this cell. A lone atom was taken from a modified site. Bonds and moves are net changes, since a like atom can drop into the hole. Only these products were tried.", "from_this_surface": [{"leaves_as": "LaF₃(g)", "its_unpaired_electrons_in_r²SCAN+rVV10": 0, "energy_eV": {"r²SCAN+rVV10": 7.02, "RPBE": 4.02, "rev-vdW-DF2": 6.22, "HSE06": 5.74}, "methods_on_the_sign": "they agree", "bonds_cut": {"La–O": 4, "La–F": 7}, "net_bonds_gained_by_the_rest": {"La–F": 1, "La–O": 2}, "its_ligands": "It had 3 of its 3 ligands already.", "atoms_tried": 9, "largest_move_of_the_rest_Å": 0.67}]}, "the_modified_layer": {"about": "All in r²SCAN+rVV10, as means over each group. For the surface's own atoms, two numbers are the values before and after the modification. Bonds are judged by distance. A back bond joins two of the starting surface's atoms, other than H and terminal groups, and counts as broken once it's 25% longer or another atom has gone into it. ICOHP (more negative for a stronger covalent bond, and not a bond energy) and the bond order ICOBI come from our DFT code's own, still provisional projection, and compare only between bonds of the same elements. Bader's charges are left out where their basins are in doubt. Löwdin's depend on the projection, and show only trends. An H on an anion can lie near enough to La to count as bonded to it, here and in the removals, which is only a contact.", "added_atoms": [{"atoms": "6 F, bonded to 3 La", "height_over_those_Å": 0.95, "Bader_charge_e": -0.82, "Löwdin_charge_e": -0.46, "F–La": {"length_Å": 2.502, "range_Å": [2.4, 2.81], "ICOHP_eV": -2.62, "ICOBI": 0.29}}, {"atoms": "2 F, bonded to 3 La", "height_over_those_Å": 1.28, "Bader_charge_e": -0.82, "Löwdin_charge_e": -0.48, "F–La": {"length_Å": 2.521, "range_Å": [2.4, 2.62], "ICOHP_eV": -2.48, "ICOBI": 0.28}}, {"atoms": "1 F, bonded to 3 La, with at least one of those over 0.6 Å above it", "height_over_those_Å": 0.38, "Bader_charge_e": -0.84, "Löwdin_charge_e": -0.47, "F–La": {"length_Å": 2.572, "range_Å": [2.5, 2.61], "ICOHP_eV": -2.12, "ICOBI": 0.23}}], "lowest_and_highest_added_atom_over_the_starting_top_Å": [-4.19, -1.09], "mean_distance_to_the_nearest_like_added_atom_Å": {"F": 2.84}, "the_surface's_atoms": [{"atoms": "2 La, bonded to 1 F of the added atoms", "rise_Å": -0.01, "Bader_charge_e": [2.11, 2.11], "change_of_Löwdin_charge_e": 0.0, "back_bonds_an_atom": {"before": 7.0, "kept": 6.0, "lost_in_the_exchange": 1.0}, "kept_back_bonds": {"to": "O", "length_Å": [2.451, 2.435], "ICOHP_eV": [-3.37, -3.48], "ICOBI": [0.463, 0.478]}}, {"atoms": "4 La, bonded to 2 F of the added atoms", "rise_Å": -0.05, "Bader_charge_e": [2.15, 2.18], "change_of_Löwdin_charge_e": 0.07, "back_bonds_an_atom": {"before": 6.5, "kept": 4.5, "lost_in_the_exchange": 2.0}, "kept_back_bonds": {"to": "O", "length_Å": [2.486, 2.481], "ICOHP_eV": [-3.32, -3.35], "ICOBI": [0.468, 0.472]}}, {"atoms": "3 La, bonded to 3 F of the added atoms", "rise_Å": 0.04, "Bader_charge_e": [2.15, 2.19], "change_of_Löwdin_charge_e": 0.08, "back_bonds_an_atom": {"before": 7.0, "kept": 4.3, "lost_in_the_exchange": 2.7}, "kept_back_bonds": {"to": "O", "length_Å": [2.495, 2.502], "ICOHP_eV": [-3.26, -3.22], "ICOBI": [0.473, 0.473]}}, {"atoms": "2 La, bonded to 4 F of the added atoms", "rise_Å": -0.03, "Bader_charge_e": [2.14, 2.2], "change_of_Löwdin_charge_e": 0.09, "back_bonds_an_atom": {"before": 7.5, "kept": 3.5, "lost_in_the_exchange": 4.0}, "kept_back_bonds": {"to": "O", "length_Å": [2.505, 2.49], "ICOHP_eV": [-3.27, -3.37], "ICOBI": [0.485, 0.501]}}], "broken_back_bonds_in_the_cell": 0}, "levels_eV": {"about": "The edges are the highest filled and lowest empty levels on the mesh, from the vacuum over the top face. The whole slab's are often states of its untreated back, so the upper half's take only levels with a third or more of their weight above about the starting slab's middle, and can jump by 1 eV or more as a level crosses that share. They are a thin slab's, which may be surface states, and aren't the bulk's ionisation energy or electron affinity.", "edges": {"r²SCAN+rVV10": {"before": {"whole_slab": [-4.64, -0.8], "upper_half": [-4.64, -0.8]}, "after": {"whole_slab": [-5.71, -1.49], "upper_half": [-5.71, -1.49]}}, "HSE06": {"before": {"whole_slab": [-5.26, -0.8], "upper_half": [-5.26, -0.8]}, "after": {"whole_slab": [-6.36, -1.11], "upper_half": [-6.36, -1.0]}}}, "rise_of_the_vacuum_level_over_the_held_atoms'_potential": {"r²SCAN+rVV10": 1.07, "RPBE": 1.03, "rev-vdW-DF2": 1.06, "HSE06": 1.1}}, "other_structures": {"others_that_r²SCAN+rVV10_relaxed_to_within_0.01_to_0.2_eV_a_cell": 12, "some_with_other_sites_or_bonds (which needn't be the next lowest)": [{"r²SCAN+rVV10_energy_above_this_one_eV_a_cell": 0.01, "added_atoms": "8 F bonded to 3 La; 1 F bonded to 2 La. Broken bonds of the surface's own: 0. New ones: 2."}]}, "structure": {"about": "Relaxed in r²SCAN+rVV10, in Cartesian Å, and without its 45 deepest atoms.", "cell": [[11.786, 0.0, 0.0], [-5.893, 10.207, 0.0], [0.0, 0.0, 32.0]], "added": ["F 1.84 3.59 13.19", "F -1.68 9.98 13.18", "F -1.98 3.60 13.15", "F 1.64 10.09 13.14", "F 3.86 6.62 13.10", "F 7.43 2.53 12.54", "F 4.16 9.28 12.45", "F -4.23 9.27 12.45", "F 5.97 2.88 10.09"], "others": ["H -0.05 6.83 14.21", "H 7.90 6.59 14.15", "O -0.03 6.80 13.24", "O 7.92 6.59 13.19", "O 4.22 2.44 12.28", "La 1.98 7.94 12.00", "La -0.03 4.44 11.95", "La 2.25 1.37 11.94", "La -2.05 7.95 11.94", "La 9.49 1.37 11.93", "La 3.72 4.58 11.78", "La 5.80 0.89 11.77", "La 5.85 7.66 11.76", "La 8.03 4.69 11.68", "O -0.06 1.92 11.50", "O 5.86 5.34 11.31", "O 1.64 5.83 11.13", "O -1.67 5.82 11.08", "O 0.00 8.69 11.06", "H -0.02 0.38 10.78", "O 9.38 3.17 10.31", "O 8.11 0.29 10.31", "O 3.67 0.20 10.29", "O -4.03 7.13 10.26", "O 2.22 3.20 10.21", "O 4.01 7.16 10.19", "O 5.89 9.84 10.13", "La 0.02 2.26 8.80", "La 2.05 5.65 8.76", "La 5.87 5.79 8.74", "La -3.92 9.07 8.71", "La -2.05 5.65 8.71", "La 3.91 9.07 8.71", "La 3.87 2.21 8.70", "La -0.01 9.12 8.69", "La 7.90 2.20 8.66", "O -0.01 4.55 8.24", "O 3.98 4.55 8.13", "O 7.80 4.57 8.12", "O 1.89 7.91 8.10", "O -1.91 7.91 8.10", "O 5.88 1.08 8.01", "O 9.91 1.15 8.01", "O 1.89 1.14 8.00", "O 5.89 7.95 7.97"]}, "run_times": ["r²SCAN+rVV10 relaxation of the starting surface in our DFT code, with other functionals' single points, 2 runs (108 atoms): 783 to 1,994 s each on 16 vCPUs (AMD EPYC, Intel Xeon).", "r²SCAN+rVV10 relaxations of a gas in our DFT code, with other functionals' single points, 6 runs (2 to 4 atoms): 29 to 1,851 s each on 8 vCPUs (AMD EPYC, Intel Xeon).", "r²SCAN+rVV10 relaxations with the treatment undone, in our DFT code (108 atoms): 1,415 s on 16 vCPUs (Intel Xeon).", "HSE06 single points in our DFT code, from r²SCAN+rVV10's states, 2 runs (99 to 108 atoms): 1,208 to 3,052 s each on 32 vCPUs (AMD EPYC 9755, Intel Xeon).", "basin hopping on the learned potentials PET-MAD-XS and PET-MAD-S (1.6), 3 runs (99 atoms): 1,671 to 1,810 s each on 16 vCPUs (AMD EPYC).", "random changes to structures, with no calculation: 8 s on 4 vCPUs (AMD EPYC).", "relaxations with a learned potential, and not DFT, 3 runs (99 atoms): 3 to 28 s each on one shared H100.", "r²SCAN+rVV10 relaxations of a coverage's candidates in our DFT code, with other functionals' single points (99 atoms): 3,893 s on 16 vCPUs (AMD EPYC).", "r²SCAN+rVV10 relaxations of the surfaces that products leave behind, in our DFT code, with other functionals' single points (95 atoms): 1,203 s on 16 vCPUs (AMD EPYC)."]}